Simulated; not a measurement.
{"formula": "Rb2CuTaS4", "space_group": "Fddd", "property": "Bader charges", "method": {"name": "r²SCAN+rVV10, with Bader's analysis of the density", "program": "our DFT code", "known_error": "In our tests on over 100 crystals, our DFT code's and VASP's mean charges of an element differed by 0.01 e in the median, and by about 0.3 e at most, in perchlorates, where our DFT code's match a calculation with all the electrons."}, "notes": ["A Bader charge is not an oxidation state: in a salt it's usually smaller, and in an alloy it also counts how the atoms share the space.", "Our own script averages the atoms' charges, and gives any maximum of the density on a bond between two like atoms of a non-metal or metalloid to those atoms.", "The values leave out spin–orbit coupling.", "The remaining notes are on the crystal's structure and ground state.", "r²SCAN+rVV10 puts Cu's and Ag's filled d levels too high, so such a compound's gap is typically 0.6 to 1.1 eV too narrow, and can close."], "structure": {"origin_choice": 2, "cell": {"a": 5.555, "b": 13.391, "c": 23.633}, "sites": [["Rb", "16g", 0.125, 0.125, 0.4467], ["Cu", "8a", 0.125, 0.125, 0.125], ["Ta", "8b", 0.125, 0.125, 0.625], ["S", "32h", 0.1182, 0.2771, 0.9296]], "relaxed_in": "r²SCAN+rVV10", "starting_structure": "a measured one from the Crystallography Open Database"}, "values": {"mean_charges_e": {"Rb": 0.84, "Cu": 0.46, "Ta": 1.97, "S": -1.03}, "mean_basin_volumes_Å3": {"Rb": 28.4, "Cu": 13.9, "Ta": 14.1, "S": 33.7}}, "ground_state": {"method": "r²SCAN+rVV10", "program": "our DFT code", "energy_above_hull_meV_per_atom": 0, "magnetic_order": "none"}, "run_times": {"this_property": ["Our DFT code, r²SCAN+rVV10 single point with Bader charges (16 atoms, 120 k-points): 19 s on 16 vCPUs (AMD EPYC)."]}}